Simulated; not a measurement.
{"material": "YSe on β-Ga₂O₃(100)", "family": "contacts to zinc oxide and gallium oxide", "design": {"semiconductor": "beta-Ga2O3", "face": "(100)", "contact": "YSe"}, "name": "YSe on β-Ga₂O₃(100)", "semiconductor": "beta-Ga2O3", "semiconductor_face": "(100)", "contact": "YSe", "contact_structure": "relaxed from COD 1538958", "contact_space_group": "Fm-3m", "spin": "none, so any magnetic order is left out", "terminating_element": null, "segregated_element": null, "method": "Periodic cells of alternating semiconductor and contact, each with two interfaces and its own orientation of the contact, which takes the strain. The learned potential PET-MAD chose each cell's endings and arrangement. The DFT code then relaxed all but the semiconductor's middle in r²SCAN (PAW, 480 eV). A barrier joins r²SCAN's Fermi level to the bulk's HSE06 band edges through the electrostatic potential in that middle. It and the interface energy are means of the cell's two interfaces. The interface energy is against the bulk semiconductor and the strained contact, whose strain energy is the learned potential's, at the chemical potentials given, which are in the middle of any range that is left free, and against the pure element for any added atoms. That with no reservoir has each cell at the potentials that favour it least, of those that the two crystals allow. A relaxation has settled once its forces are under 0.12 eV/Å and the next step promises under 0.03 eV, or once they are under 0.35 eV/Å and two steps have gained under 0.03 eV.", "check_against_measurements": {"summary": "This method failed its comparison with measurements on such contacts. Against published electron barriers of 28 contacts on ZnO and β-Ga₂O₃, it was 0.57 eV off (root mean square), and 0.28 eV too low on average. The difference between two contacts was 0.75 eV off, which is worse than the 0.25 eV of predicting none, as it makes barriers vary with the metal far more than measured ones do. Compounds and interface energies are unchecked. That comparison came before the search was made to favour stoichiometric faces, and a rerun of most of its cases was still worse than predicting none. The calculated gaps of ZnO and β-Ga₂O₃ are only 2.50 and 4.19 eV, against a measured 3.35 (as quoted in Allen's thesis, University of Canterbury, 2008) and 4.88 (as quoted by Mock et al., Physical Review B 96, 245205, 2017), so hole barriers are probably too low. So these values are this method's, and aren't known to be a real contact's.", "properties": {}}, "notes": ["every interface is clean and at 0 K; the search lets the outer 3 to 4 Å of each crystal mix, which for a reactive metal can take up most or all of the contact, as that may be only 11 Å thick", "the search is short and can miss the lowest arrangement, and the barriers have no image lowering or band bending", "the k-mesh is shifted to leave out the zone's centre, so states at a band's very edge aren't sampled; a negative barrier means that the Fermi level lies in the band, and its size is rough", "in choosing the cells, any more or less O than a stoichiometric face has was priced at whichever end of the semiconductor's range of chemical potentials favours it least"], "caution": "Some of these results are doubtful; see the notes after them.", "electron_barrier_eV": 0.26, "hole_barrier_eV": 3.93, "hse06_band_gap_eV": 4.19, "interface_energy_J_per_m2": -2.38, "interface_energy_with_no_reservoir_J_per_m2": -0.87, "values_are": "means over the cells", "cells_without_a_result": 0, "barrier_standard_error_eV": 0.57, "barrier_standard_error_is": "from the difference between a cell's two interfaces", "chemical_potentials_against_the_elements_eV": {"Ga": -2.61, "O": -1.74, "Y": -2.03, "Se": -2.03}, "cells": [{"contact_face": "(110)", "contact_strains_percent": [0.9, -0.5], "area_angstrom2": 70.6, "formula": "Ga72O113Se20Y22", "electron_barrier_eV": 0.0, "hole_barrier_eV": 4.19, "interface_energy_J_per_m2": -1.99, "k_mesh": [6, 2, 1], "largest_force_eV_per_angstrom": 0.047, "relaxation_settled": true, "thickest_mixed_layer_angstrom": 2.8, "contact_atoms": 42, "contact_atoms_over_3.6_angstrom_from_the_semiconductors": 24, "structure_from_the_learned_potential": {"lattice_angstrom": [[0.0, 5.808, 0.0], [-12.153, 0.0, 0.0], [-1.409, -2.744, 44.296]], "species": ["Se", "Se", "Se", "Y", "Y", "Y", "Se", "Se", "Se", "Ga", "Ga", "Y", "Y", "O", "Y", "O", "O", "O", "Y", "O", "O", "Ga", "Ga", "O", "O", "O", "O", "O", "O", "O", "O", "O", "O", "Ga", "Ga", "Ga", "Ga", "Ga", "Ga", "Ga", "Ga", "O", "O", "O", "O", "O", "O", "O", "O", "Ga", "Ga", "Ga", "Ga", "Ga", "Ga", "Ga", "Ga", "O", "O", "O", "O", "O", "O", "O", "O", "O", "O", "O", "O", "O", "O", "O", "O", "Ga", "Ga", "Ga", "Ga", "Ga", "Ga", "Ga", "Ga", "O", "O", "O", "O", "O", "O", "O", "O", "Ga", "Ga", "Ga", "Ga", "Ga", "Ga", "Ga", "Ga", "O", "O", "O", "O", "O", "O", "O", "O", "O", "O", "O", "O", "O", "O", "O", "O", "Ga", "Ga", "Ga", "Ga", "Ga", "Ga", "Ga", "Ga", "O", "O", "O", "O", "O", "O", "O", "O", "Ga", "Ga", "Ga", "Ga", "Ga", "Ga", "Ga", "Ga", "O", "O", "O", "O", "O", "O", "O", "O", "O", "O", "O", "O", "O", "O", "O", "O", "Ga", "Ga", "Ga", "Ga", "Ga", "Ga", "Ga", "Ga", "O", "O", "O", "O", "O", "O", "O", "O", "Ga", "Ga", "Ga", "Ga", "Ga", "Ga", "Ga", "O", "O", "O", "Ga", "O", "O", "O", "O", "O", "Ga", "O", "O", "O", "O", "Ga", "Ga", "O", "O", "O", "Y", "Y", "O", "Ga", "Y", "Se", "Se", "O", "Y", "Y", "Y", "Se", "Se", "Se", "Y", "Y", "Y", "Se", "Se", "Se", "Y", "Y", "Y", "Se", "Se", "Se", "Y", "Y", "Y", "Se", "Se", "Se"], "cartesian_positions_angstrom": [[-8.248, 0.755, -18.435], [-4.166, 0.835, -18.458], [-0.131, 0.735, -18.4], [-4.227, 3.74, -18.364], [-0.04, 3.63, -18.141], [-8.265, 3.637, -18.179], [-6.172, 3.918, -16.424], [-2.218, 3.617, -16.424], [-10.23, 3.497, -16.056], [-2.825, 0.93, -15.999], [-5.27, 1.464, -14.722], [-7.973, 4.296, -14.171], [-1.326, 4.356, -13.78], [-0.37, 0.431, -13.685], [-10.678, 1.565, -13.53], [-6.289, 0.049, -13.595], [-8.928, 0.265, -13.542], [-6.282, 2.749, -13.448], [-4.643, 4.389, -13.269], [-2.999, 5.762, -13.287], [-2.954, 2.893, -13.012], [-1.814, 1.38, -12.925], [-7.546, 1.37, -12.904], [-8.922, 2.845, -12.872], [-0.143, 2.884, -12.84], [-10.614, 1.616, -11.146], [-4.628, 4.309, -11.051], [-1.617, 1.534, -11.037], [-7.456, 1.494, -11.032], [-1.559, 4.247, -11.027], [-4.593, 1.717, -10.974], [-7.514, 4.173, -10.983], [-10.628, 4.292, -10.991], [-9.154, 3.063, -10.921], [-12.123, 3.041, -10.919], [-3.054, 2.948, -10.839], [-6.077, 2.902, -10.655], [-10.625, 0.087, -10.065], [-4.56, 0.122, -10.023], [-1.531, -0.029, -9.981], [-7.569, 5.733, -9.965], [-12.141, 0.085, -9.035], [-9.111, 0.07, -9.031], [-3.062, 0.043, -9.001], [-6.051, 0.039, -8.977], [-0.011, 2.886, -9.004], [-9.1, 2.878, -8.992], [-3.052, 2.923, -8.928], [-6.077, 2.901, -8.811], [-10.639, 2.925, -7.933], [-1.504, 2.92, -7.89], [-7.646, 2.917, -7.822], [-4.527, 2.932, -7.791], [-12.143, 5.755, -7.056], [-9.134, 5.756, -7.044], [-3.029, 5.748, -7.026], [-6.075, 5.737, -7.016], [-1.505, 4.545, -7.06], [-10.636, 4.532, -7.064], [-7.617, 4.55, -7.025], [-4.545, 4.544, -6.961], [-10.634, 1.355, -6.935], [-1.515, 1.346, -6.921], [-7.61, 1.33, -6.894], [-4.545, 1.33, -6.884], [-3.02, 0.153, -5.066], [0.006, 0.148, -5.086], [-9.13, 0.15, -5.075], [-6.083, 0.153, -5.065], [-3.038, 2.77, -4.931], [0.0, 2.77, -4.931], [-9.115, 2.77, -4.931], [-6.076, 2.77, -4.931], [-1.519, 1.561, -4.864], [-10.634, 1.561, -4.864], [-7.596, 1.561, -4.864], [-4.557, 1.561, -4.864], [-3.038, 4.38, -4.054], [0.0, 4.38, -4.054], [-9.115, 4.38, -4.054], [-6.076, 4.38, -4.054], [-1.519, 4.423, -3.02], [-10.634, 4.423, -3.02], [-7.596, 4.423, -3.02], [-4.557, 4.423, -3.02], [-1.519, 1.426, -2.931], [-10.634, 1.426, -2.931], [-7.596, 1.426, -2.931], [-4.557, 1.426, -2.931], [0.0, 1.469, -1.897], [-9.115, 1.469, -1.897], [-6.076, 1.469, -1.897], [-3.038, 1.469, -1.897], [-1.519, 4.288, -1.087], [-10.634, 4.288, -1.087], [-7.596, 4.288, -1.087], [-4.557, 4.288, -1.087], [0.0, 3.079, -1.02], [-9.115, 3.079, -1.02], [-6.076, 3.079, -1.02], [-3.038, 3.079, -1.02], [0.0, 5.69, -0.913], [-9.115, 5.69, -0.913], [-6.076, 5.69, -0.913], [-3.038, 5.69, -0.913], [-1.519, 4.504, 0.913], [-10.634, 4.504, 0.913], [-7.596, 4.504, 0.913], [-4.557, 4.504, 0.913], [-1.519, 1.308, 1.02], [-10.634, 1.308, 1.02], [-7.596, 1.308, 1.02], [-4.557, 1.308, 1.02], [0.0, 0.099, 1.087], [-9.115, 0.099, 1.087], [-6.076, 0.099, 1.087], [-3.038, 0.099, 1.087], [-1.519, 2.918, 1.897], [-10.634, 2.918, 1.897], [-7.596, 2.918, 1.897], [-4.557, 2.918, 1.897], [0.0, 2.961, 2.931], [-9.115, 2.961, 2.931], [-6.076, 2.961, 2.931], [-3.038, 2.961, 2.931], [0.0, 5.772, 3.02], [-9.115, 5.772, 3.02], [-6.076, 5.772, 3.02], [-3.038, 5.772, 3.02], [-10.634, 0.006, 4.054], [-7.596, 0.006, 4.054], [-4.557, 0.006, 4.054], [-1.519, 0.006, 4.054], [0.0, 2.826, 4.864], [-9.115, 2.826, 4.864], [-6.076, 2.826, 4.864], [-3.038, 2.826, 4.864], [-10.634, 1.616, 4.931], [-7.596, 1.616, 4.931], [-4.557, 1.616, 4.931], [-1.519, 1.616, 4.931], [-10.643, 4.236, 5.064], [-7.587, 4.237, 5.066], [-4.548, 4.239, 5.081], [-1.526, 4.238, 5.079], [-9.123, 3.059, 6.886], [-0.01, 3.046, 6.911], [-6.065, 3.045, 6.908], [-3.03, 3.031, 6.931], [-9.119, 5.661, 6.999], [-0.022, 5.654, 7.036], [-6.057, 5.661, 7.045], [-3.033, 5.662, 7.067], [-7.585, 4.464, 7.009], [-10.645, 4.46, 7.009], [-4.545, 4.444, 7.049], [-1.535, 4.439, 7.05], [-9.111, 1.475, 7.826], [-0.017, 1.467, 7.863], [-6.054, 1.473, 7.89], [-3.039, 1.464, 7.929], [-10.633, 1.487, 8.913], [-7.61, 1.501, 8.915], [-7.6, 4.325, 8.949], [-10.644, 4.344, 8.966], [-1.498, 1.489, 9.001], [-4.557, 1.501, 9.006], [-4.535, 4.295, 9.02], [-1.53, 4.301, 9.046], [-9.112, 4.417, 9.931], [-6.086, 4.379, 9.956], [-12.141, 4.359, 9.987], [-3.048, 4.316, 10.078], [-10.595, 1.38, 10.796], [-7.583, 1.354, 10.816], [-1.573, 1.382, 10.902], [-6.117, 0.126, 10.941], [-9.107, 0.138, 10.988], [-9.14, 2.836, 10.956], [-4.568, 1.296, 10.936], [-3.03, 0.106, 11.023], [-6.178, 2.832, 11.013], [-12.045, 2.816, 11.062], [-12.101, 0.088, 11.068], [-3.039, 2.775, 11.159], [-9.118, 3.041, 12.833], [-1.304, 1.535, 12.847], [-10.511, 1.575, 12.924], [-7.714, 1.658, 12.889], [-4.84, 1.538, 12.89], [-6.19, 3.012, 12.905], [-11.995, 2.864, 13.002], [-10.489, 4.218, 13.387], [-7.685, 4.132, 13.402], [-4.823, 4.199, 13.415], [-12.172, 5.734, 13.466], [-3.062, 2.878, 13.502], [-1.161, 3.99, 13.677], [-5.452, 0.056, 14.12], [-8.65, 0.11, 14.112], [-3.399, 1.02, 15.724], [-11.584, 1.2, 15.862], [-8.09, 0.752, 16.192], [-6.026, 0.769, 16.858], [-1.542, 0.936, 17.681], [-9.585, 0.936, 17.686], [-5.664, 3.78, 17.703], [-9.648, 3.843, 17.857], [-1.547, 3.855, 17.847], [-7.595, 3.832, 19.785], [-11.681, 3.839, 19.823], [-3.626, 3.829, 19.729], [-3.595, 0.926, 19.774], [-7.545, 0.925, 19.756], [-11.674, 0.936, 19.815], [-9.645, 0.926, 21.865], [-1.547, 0.924, 21.875], [-5.562, 0.939, 21.887], [-5.585, 3.843, 21.838], [-9.642, 3.832, 21.837], [-1.574, 3.829, 21.818], [-11.681, 3.827, 23.875], [-3.541, 3.848, 23.863], [-7.644, 3.848, 23.863], [-7.663, 0.944, 23.915], [-11.67, 0.923, 23.959], [-3.513, 0.942, 23.962]]}, "structure_relaxed_in_r2scan": {"lattice_angstrom": [[0.0, 5.808, 0.0], [-12.153, 0.0, 0.0], [-1.238, -2.686, 43.926]], "species": ["Se", "Se", "Se", "Y", "Y", "Y", "Se", "Se", "Se", "Ga", "Ga", "Y", "Y", "O", "Y", "O", "O", "O", "Y", "O", "O", "Ga", "Ga", "O", "O", "O", "O", "O", "O", "O", "O", "O", "O", "Ga", "Ga", "Ga", "Ga", "Ga", "Ga", "Ga", "Ga", "O", "O", "O", "O", "O", "O", "O", "O", "Ga", "Ga", "Ga", "Ga", "Ga", "Ga", "Ga", "Ga", "O", "O", "O", "O", "O", "O", "O", "O", "O", "O", "O", "O", "O", "O", "O", "O", "Ga", "Ga", "Ga", "Ga", "Ga", "Ga", "Ga", "Ga", "O", "O", "O", "O", "O", "O", "O", "O", "Ga", "Ga", "Ga", "Ga", "Ga", "Ga", "Ga", "Ga", "O", "O", "O", "O", "O", "O", "O", "O", "O", "O", "O", "O", "O", "O", "O", "O", "Ga", "Ga", "Ga", "Ga", "Ga", "Ga", "Ga", "Ga", "O", "O", "O", "O", "O", "O", "O", "O", "Ga", "Ga", "Ga", "Ga", "Ga", "Ga", "Ga", "Ga", "O", "O", "O", "O", "O", "O", "O", "O", "O", "O", "O", "O", "O", "O", "O", "O", "Ga", "Ga", "Ga", "Ga", "Ga", "Ga", "Ga", "Ga", "O", "O", "O", "O", "O", "O", "O", "O", "Ga", "Ga", "Ga", "Ga", "Ga", "Ga", "Ga", "O", "O", "O", "Ga", "O", "O", "O", "O", "O", "Ga", "O", "O", "O", "O", "Ga", "Ga", "O", "O", "O", "Y", "Y", "O", "Ga", "Y", "Se", "Se", "O", "Y", "Y", "Y", "Se", "Se", "Se", "Y", "Y", "Y", "Se", "Se", "Se", "Y", "Y", "Y", "Se", "Se", "Se", "Y", "Y", "Y", "Se", "Se", "Se"], "cartesian_positions_angstrom": [[-8.39, 0.699, -18.129], [-4.322, 0.777, -18.163], [-0.301, 0.753, -18.102], [-4.355, 3.691, -18.219], [-0.219, 3.661, -18.032], [-8.421, 3.59, -18.042], [-6.281, 3.573, -16.125], [-2.414, 3.656, -16.173], [-10.378, 3.61, -15.84], [-2.433, 0.831, -16.192], [-5.108, 1.292, -14.882], [-7.99, 4.339, -13.999], [-1.236, 4.365, -13.722], [-0.371, 0.492, -13.63], [-10.668, 1.618, -13.64], [-6.257, 0.112, -13.608], [-8.91, 0.339, -13.481], [-6.28, 2.906, -12.944], [-4.593, 4.338, -13.425], [-2.962, 5.698, -13.169], [-2.891, 2.895, -12.906], [-1.849, 1.343, -12.882], [-7.499, 1.406, -12.867], [-8.961, 2.844, -12.806], [-0.042, 2.929, -12.775], [-10.617, 1.625, -11.046], [-4.596, 4.33, -11.081], [-1.573, 1.538, -10.991], [-7.512, 1.496, -10.977], [-1.518, 4.24, -10.947], [-4.558, 1.725, -10.923], [-7.584, 4.214, -10.915], [-10.622, 4.285, -10.89], [-9.161, 3.036, -10.885], [-12.099, 3.011, -10.883], [-3.053, 2.979, -10.862], [-6.075, 2.948, -10.861], [-10.621, 0.089, -10.022], [-4.555, 0.11, -10.054], [-1.524, -0.019, -9.955], [-7.578, 5.758, -9.928], [-12.142, 0.082, -8.973], [-9.114, 0.077, -8.958], [-3.066, 0.044, -8.977], [-6.034, 0.04, -8.96], [-0.004, 2.889, -8.935], [-9.106, 2.883, -8.931], [-3.038, 2.936, -8.918], [-6.076, 2.919, -8.907], [-10.632, 2.929, -7.894], [-1.514, 2.927, -7.879], [-7.598, 2.92, -7.872], [-4.556, 2.929, -7.868], [-12.145, 5.749, -7.042], [-9.118, 5.744, -7.034], [-3.043, 5.74, -7.037], [-6.064, 5.735, -7.03], [-1.513, 4.541, -6.999], [-10.633, 4.528, -6.986], [-7.596, 4.535, -6.991], [-4.551, 4.521, -6.949], [-10.634, 1.35, -6.878], [-1.523, 1.347, -6.883], [-7.589, 1.342, -6.875], [-4.552, 1.343, -6.875], [-3.034, 0.159, -5.042], [0.001, 0.158, -5.046], [-9.116, 0.158, -5.044], [-6.077, 0.158, -5.04], [-3.038, 2.77, -4.931], [0.0, 2.77, -4.931], [-9.115, 2.77, -4.931], [-6.076, 2.77, -4.931], [-1.519, 1.561, -4.864], [-10.634, 1.561, -4.864], [-7.596, 1.561, -4.864], [-4.557, 1.561, -4.864], [-3.038, 4.38, -4.054], [0.0, 4.38, -4.054], [-9.115, 4.38, -4.054], [-6.076, 4.38, -4.054], [-1.519, 4.423, -3.02], [-10.634, 4.423, -3.02], [-7.596, 4.423, -3.02], [-4.557, 4.423, -3.02], [-1.519, 1.426, -2.931], [-10.634, 1.426, -2.931], [-7.596, 1.426, -2.931], [-4.557, 1.426, -2.931], [0.0, 1.469, -1.897], [-9.115, 1.469, -1.897], [-6.076, 1.469, -1.897], [-3.038, 1.469, -1.897], [-1.519, 4.288, -1.087], [-10.634, 4.288, -1.087], [-7.596, 4.288, -1.087], [-4.557, 4.288, -1.087], [0.0, 3.079, -1.02], [-9.115, 3.079, -1.02], [-6.076, 3.079, -1.02], [-3.038, 3.079, -1.02], [0.0, 5.69, -0.913], [-9.115, 5.69, -0.913], [-6.076, 5.69, -0.913], [-3.038, 5.69, -0.913], [-1.519, 4.504, 0.913], [-10.634, 4.504, 0.913], [-7.596, 4.504, 0.913], [-4.557, 4.504, 0.913], [-1.519, 1.308, 1.02], [-10.634, 1.308, 1.02], [-7.596, 1.308, 1.02], [-4.557, 1.308, 1.02], [0.0, 0.099, 1.087], [-9.115, 0.099, 1.087], [-6.076, 0.099, 1.087], [-3.038, 0.099, 1.087], [-1.519, 2.918, 1.897], [-10.634, 2.918, 1.897], [-7.596, 2.918, 1.897], [-4.557, 2.918, 1.897], [0.0, 2.961, 2.931], [-9.115, 2.961, 2.931], [-6.076, 2.961, 2.931], [-3.038, 2.961, 2.931], [0.0, 5.772, 3.02], [-9.115, 5.772, 3.02], [-6.076, 5.772, 3.02], [-3.038, 5.772, 3.02], [-10.634, 0.006, 4.054], [-7.596, 0.006, 4.054], [-4.557, 0.006, 4.054], [-1.519, 0.006, 4.054], [0.0, 2.826, 4.864], [-9.115, 2.826, 4.864], [-6.076, 2.826, 4.864], [-3.038, 2.826, 4.864], [-10.634, 1.616, 4.931], [-7.596, 1.616, 4.931], [-4.557, 1.616, 4.931], [-1.519, 1.616, 4.931], [-10.644, 4.229, 5.043], [-7.592, 4.23, 5.043], [-4.552, 4.231, 5.055], [-1.528, 4.23, 5.054], [-9.126, 3.051, 6.866], [-0.017, 3.041, 6.886], [-6.068, 3.042, 6.882], [-3.038, 3.028, 6.904], [-9.124, 5.663, 6.973], [-0.028, 5.656, 7.0], [-6.062, 5.666, 7.004], [-3.043, 5.665, 7.026], [-7.589, 4.463, 7.012], [-10.65, 4.458, 7.016], [-4.551, 4.443, 7.055], [-1.541, 4.44, 7.058], [-9.12, 1.468, 7.847], [-0.027, 1.461, 7.875], [-6.064, 1.468, 7.895], [-3.049, 1.457, 7.934], [-10.645, 1.48, 8.906], [-7.61, 1.503, 8.906], [-7.597, 4.321, 8.928], [-10.658, 4.328, 8.945], [-1.514, 1.478, 8.982], [-4.568, 1.499, 8.986], [-4.546, 4.296, 9.005], [-1.546, 4.298, 9.02], [-9.119, 4.388, 9.919], [-6.093, 4.369, 9.968], [-12.157, 4.339, 9.988], [-3.056, 4.299, 10.085], [-10.615, 1.35, 10.817], [-7.601, 1.348, 10.842], [-1.57, 1.366, 10.922], [-6.117, 0.14, 10.9], [-9.11, 0.136, 10.895], [-9.125, 2.827, 10.943], [-4.569, 1.312, 10.954], [-3.049, 0.106, 10.987], [-6.183, 2.836, 11.029], [-12.098, 2.788, 11.023], [-12.124, 0.073, 11.033], [-3.062, 2.751, 11.138], [-9.149, 3.002, 12.846], [-1.315, 1.501, 12.847], [-10.544, 1.555, 12.822], [-7.732, 1.614, 12.876], [-4.851, 1.531, 12.891], [-6.208, 2.99, 12.951], [-12.018, 2.847, 13.001], [-10.541, 4.16, 13.331], [-7.715, 4.063, 13.458], [-4.833, 4.18, 13.438], [-12.135, 5.722, 13.53], [-3.056, 2.861, 13.568], [-1.199, 4.006, 13.574], [-5.363, 0.056, 14.156], [-8.416, 0.103, 14.329], [-3.396, 0.91, 15.652], [-11.487, 1.296, 15.796], [-7.939, 0.844, 16.3], [-5.936, 0.839, 17.1], [-1.483, 0.972, 17.688], [-9.533, 1.052, 17.735], [-5.64, 3.797, 17.648], [-9.606, 3.943, 17.754], [-1.513, 3.883, 17.737], [-7.595, 3.881, 19.757], [-11.648, 3.893, 19.762], [-3.573, 3.862, 19.7], [-3.624, 0.959, 19.6], [-7.487, 0.973, 19.699], [-11.654, 0.985, 19.729], [-9.648, 0.956, 21.794], [-1.548, 0.957, 21.777], [-5.508, 0.972, 21.822], [-5.581, 3.874, 21.733], [-9.622, 3.862, 21.753], [-1.527, 3.863, 21.724], [-11.638, 3.85, 23.756], [-3.539, 3.865, 23.702], [-7.627, 3.856, 23.739], [-7.644, 0.954, 23.808], [-11.658, 0.948, 23.85], [-3.479, 0.962, 23.857]]}}, {"contact_face": "(100)", "contact_strains_percent": [5.5, 0.9], "area_angstrom2": 35.3, "formula": "Ga32O52Se10Y10", "electron_barrier_eV": 0.51, "hole_barrier_eV": 3.67, "interface_energy_J_per_m2": -2.77, "rough_electron_barriers_at_the_semiconductors_upper_and_lower_faces_from_the_field_in_its_middle_eV": [-0.64, 1.66], "k_mesh": [6, 4, 1], "largest_force_eV_per_angstrom": 0.088, "relaxation_settled": true, "thickest_mixed_layer_angstrom": 0.0, "contact_atoms": 20, "contact_atoms_over_3.6_angstrom_from_the_semiconductors": 12, "structure_from_the_learned_potential": {"lattice_angstrom": [[0.0, 5.808, 0.0], [-6.077, 0.0, 0.0], [2.96, 0.05, 41.083]], "species": ["Se", "Se", "Y", "Y", "Se", "Se", "Y", "Y", "O", "O", "O", "O", "Ga", "O", "O", "O", "Ga", "Ga", "O", "Ga", "Ga", "O", "O", "O", "O", "Ga", "Ga", "Ga", "Ga", "O", "O", "O", "O", "O", "O", "O", "O", "Ga", "Ga", "Ga", "Ga", "O", "O", "O", "O", "Ga", "Ga", "Ga", "Ga", "O", "O", "O", "O", "O", "O", "O", "O", "Ga", "Ga", "Ga", "Ga", "O", "O", "O", "O", "Ga", "Ga", "Ga", "Ga", "O", "O", "O", "O", "O", "O", "O", "O", "Ga", "Ga", "Ga", "Ga", "O", "O", "O", "O", "Ga", "Ga", "Ga", "O", "O", "O", "O", "Y", "Y", "Se", "Se", "Y", "Y", "Se", "Se", "Y", "Y", "Se", "Se"], "cartesian_positions_angstrom": [[-1.428, 1.423, -18.912], [-4.497, 4.316, -18.939], [-1.415, 4.317, -17.908], [-4.485, 1.412, -17.844], [-2.935, 5.744, -16.086], [-6.018, 2.879, -16.034], [-4.532, 4.342, -13.669], [-1.53, 1.388, -13.451], [-5.84, 0.2, -13.46], [-3.196, 0.098, -12.988], [-3.188, 2.793, -12.888], [-5.919, 2.805, -12.793], [-4.554, 1.374, -12.736], [-1.516, 1.611, -11.051], [-4.558, 4.262, -10.97], [-1.518, 4.252, -10.909], [-3.0, 3.03, -10.864], [-0.037, 3.024, -10.849], [-4.559, 1.588, -10.859], [-1.524, 0.06, -10.035], [-4.548, -0.023, -9.922], [-0.022, 0.051, -8.96], [-3.011, 0.056, -8.949], [-3.036, 2.905, -8.911], [-0.003, 2.903, -8.902], [-4.556, 2.913, -7.865], [-1.52, 2.93, -7.857], [-0.007, 5.733, -7.03], [-3.031, 5.733, -7.023], [-4.556, 4.526, -6.978], [-1.518, 4.518, -6.935], [-4.557, 1.338, -6.869], [-1.519, 1.345, -6.863], [-3.04, 0.156, -5.038], [0.003, 0.155, -5.04], [-3.038, 2.77, -4.931], [0.0, 2.77, -4.931], [-1.519, 1.561, -4.864], [-4.557, 1.561, -4.864], [-3.038, 4.38, -4.054], [0.0, 4.38, -4.054], [-1.519, 4.423, -3.02], [-4.557, 4.423, -3.02], [-1.519, 1.426, -2.931], [-4.557, 1.426, -2.931], [0.0, 1.469, -1.897], [-3.038, 1.469, -1.897], [-1.519, 4.288, -1.087], [-4.557, 4.288, -1.087], [0.0, 3.079, -1.02], [-3.038, 3.079, -1.02], [0.0, 5.69, -0.913], [-3.038, 5.69, -0.913], [-1.519, 4.504, 0.913], [-4.557, 4.504, 0.913], [-1.519, 1.308, 1.02], [-4.557, 1.308, 1.02], [0.0, 0.099, 1.087], [-3.038, 0.099, 1.087], [-1.519, 2.918, 1.897], [-4.557, 2.918, 1.897], [0.0, 2.961, 2.931], [-3.038, 2.961, 2.931], [0.0, 5.772, 3.02], [-3.038, 5.772, 3.02], [-4.557, 0.006, 4.054], [-1.519, 0.006, 4.054], [0.0, 2.826, 4.864], [-3.038, 2.826, 4.864], [-4.557, 1.616, 4.931], [-1.519, 1.616, 4.931], [-4.557, 4.238, 5.066], [-1.519, 4.241, 5.083], [-3.058, 3.049, 6.925], [-6.057, 3.049, 6.926], [-3.058, 5.679, 7.057], [-6.058, 5.678, 7.059], [-1.52, 4.482, 7.01], [-4.558, 4.455, 7.01], [-3.096, 1.485, 7.924], [-6.017, 1.485, 7.925], [-1.519, 1.49, 8.932], [-1.521, 4.326, 8.938], [-4.557, 4.338, 9.01], [-4.556, 1.493, 9.111], [-0.012, 4.382, 9.939], [-3.027, 4.381, 9.944], [-1.521, 1.485, 10.793], [-0.202, 5.82, 11.14], [-2.838, 5.821, 11.141], [-0.202, 2.949, 11.156], [-2.838, 2.948, 11.16], [-4.559, 1.482, 11.542], [-1.511, 4.379, 12.674], [-4.56, 4.377, 13.61], [-1.514, 1.469, 13.659], [-4.563, 4.373, 16.282], [-1.525, 1.471, 16.35], [-1.526, 4.373, 16.41], [-4.563, 1.469, 16.509], [-1.524, 4.372, 19.368], [-4.56, 1.469, 19.396], [-4.564, 4.373, 19.313], [-1.522, 1.468, 19.322]]}, "structure_relaxed_in_r2scan": {"lattice_angstrom": [[0.0, 5.808, 0.0], [-6.077, 0.0, 0.0], [2.956, 0.056, 40.841]], "species": ["Se", "Se", "Y", "Y", "Se", "Se", "Y", "Y", "O", "O", "O", "O", "Ga", "O", "O", "O", "Ga", "Ga", "O", "Ga", "Ga", "O", "O", "O", "O", "Ga", "Ga", "Ga", "Ga", "O", "O", "O", "O", "O", "O", "O", "O", "Ga", "Ga", "Ga", "Ga", "O", "O", "O", "O", "Ga", "Ga", "Ga", "Ga", "O", "O", "O", "O", "O", "O", "O", "O", "Ga", "Ga", "Ga", "Ga", "O", "O", "O", "O", "Ga", "Ga", "Ga", "Ga", "O", "O", "O", "O", "O", "O", "O", "O", "Ga", "Ga", "Ga", "Ga", "O", "O", "O", "O", "Ga", "Ga", "Ga", "O", "O", "O", "O", "Y", "Y", "Se", "Se", "Y", "Y", "Se", "Se", "Y", "Y", "Se", "Se"], "cartesian_positions_angstrom": [[-1.421, 1.41, -18.864], [-4.49, 4.303, -18.88], [-1.404, 4.298, -17.897], [-4.473, 1.397, -17.861], [-2.931, 5.736, -16.066], [-6.0, 2.849, -16.007], [-4.53, 4.35, -13.701], [-1.531, 1.384, -13.502], [-5.865, 0.171, -13.381], [-3.2, 0.11, -12.995], [-3.188, 2.798, -12.885], [-5.92, 2.803, -12.798], [-4.561, 1.374, -12.735], [-1.519, 1.624, -11.025], [-4.557, 4.25, -10.935], [-1.52, 4.25, -10.89], [-2.999, 3.023, -10.871], [-0.037, 3.021, -10.859], [-4.559, 1.589, -10.853], [-1.526, 0.064, -10.031], [-4.552, -0.021, -9.919], [-0.024, 0.055, -8.95], [-3.014, 0.058, -8.94], [-3.036, 2.903, -8.899], [-0.004, 2.902, -8.894], [-4.557, 2.918, -7.869], [-1.521, 2.934, -7.861], [-0.008, 5.736, -7.03], [-3.031, 5.737, -7.024], [-4.557, 4.53, -6.966], [-1.52, 4.52, -6.924], [-4.558, 1.337, -6.86], [-1.519, 1.345, -6.854], [-3.041, 0.164, -5.018], [0.003, 0.163, -5.019], [-3.038, 2.77, -4.931], [0.0, 2.77, -4.931], [-1.519, 1.561, -4.864], [-4.557, 1.561, -4.864], [-3.038, 4.38, -4.054], [0.0, 4.38, -4.054], [-1.519, 4.423, -3.02], [-4.557, 4.423, -3.02], [-1.519, 1.426, -2.931], [-4.557, 1.426, -2.931], [0.0, 1.469, -1.897], [-3.038, 1.469, -1.897], [-1.519, 4.288, -1.087], [-4.557, 4.288, -1.087], [0.0, 3.079, -1.02], [-3.038, 3.079, -1.02], [0.0, 5.69, -0.913], [-3.038, 5.69, -0.913], [-1.519, 4.504, 0.913], [-4.557, 4.504, 0.913], [-1.519, 1.308, 1.02], [-4.557, 1.308, 1.02], [0.0, 0.099, 1.087], [-3.038, 0.099, 1.087], [-1.519, 2.918, 1.897], [-4.557, 2.918, 1.897], [0.0, 2.961, 2.931], [-3.038, 2.961, 2.931], [0.0, 5.772, 3.02], [-3.038, 5.772, 3.02], [-4.557, 0.006, 4.054], [-1.519, 0.006, 4.054], [0.0, 2.826, 4.864], [-3.038, 2.826, 4.864], [-4.557, 1.616, 4.931], [-1.519, 1.616, 4.931], [-4.558, 4.23, 5.046], [-1.519, 4.233, 5.057], [-3.051, 3.049, 6.896], [-6.063, 3.048, 6.896], [-3.051, 5.674, 7.009], [-6.064, 5.674, 7.01], [-1.519, 4.473, 7.014], [-4.557, 4.454, 7.014], [-3.093, 1.473, 7.915], [-6.021, 1.473, 7.916], [-1.519, 1.486, 8.902], [-1.519, 4.329, 8.93], [-4.557, 4.337, 8.982], [-4.557, 1.491, 9.036], [-0.004, 4.366, 9.947], [-3.034, 4.366, 9.948], [-1.519, 1.467, 10.781], [-0.185, 5.827, 11.101], [-2.853, 5.828, 11.102], [-0.187, 2.916, 11.121], [-2.85, 2.916, 11.122], [-4.558, 1.466, 11.713], [-1.516, 4.359, 12.72], [-4.557, 4.374, 13.497], [-1.515, 1.456, 13.578], [-4.555, 4.368, 16.269], [-1.524, 1.462, 16.342], [-1.518, 4.366, 16.258], [-4.56, 1.464, 16.351], [-1.531, 4.365, 19.171], [-4.551, 1.466, 19.172], [-4.567, 4.37, 19.2], [-1.514, 1.461, 19.209]]}}], "notes_on_the_results": {"notes": ["in cells 1 and 2 one or more of the contact's atoms have at least four O neighbours, as in their oxide, which the mixed layer's thickness can miss; the barrier is that of this reacted interface", "in cell 2 the two interfaces together hold much more O than the semiconductor's formula gives, as the search could add and remove atoms; a real contact with less O to draw on could have another barrier", "at electron barriers under 0.31 eV the Fermi level is inside r²SCAN's own conduction band, whose electrons may hold the barrier up", "in 1 of its 2 cells the two crystals have mixed, so the interface isn't abrupt: the barrier there is that of the mixed layer found, and not of the contact's own crystal and face, and the interface energy includes the heat of that reaction, as far as this thin cell and short search let it go", "the search could add or remove atoms at the chemical potentials given, as if from a reservoir, and the interface energy includes what that gained; had the two crystals been their only source, with pure elements left over, the same cells would give −0.87 J/m², or less if those elements reacted in turn", "the valence edge is the highest level on the k-mesh, without spin–orbit coupling, so the gap and the hole barrier may be a little over this method's converged values"]}, "run_times": ["structure search with the learned potential PET-MAD, 2 runs (104 to 227 atoms): 438 to 763 s each on 16 vCPUs (AMD EPYC, Intel Xeon).", "r²SCAN relaxation, 2 runs (104 to 227 atoms): 122 to 930 s each on 16 vCPUs (AMD EPYC, Intel Xeon).", "r²SCAN single point (227 atoms): 604 s on 60 vCPUs (Intel Xeon).", "r²SCAN single point (104 atoms): 89 s on 16 vCPUs (AMD EPYC)."]}